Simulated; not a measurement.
{"formula": "Au4ZnSn", "space_group": "P2/m", "property": "Mössbauer parameters", "of": {"nucleus": "197Au"}, "method": {"name": "r²SCAN", "program": "dft", "known_error": "Those of linear gold(I) were 11 to 38% too small, and those of square-planar gold(III) up to 1.9 mm/s off, most of all where the measured one is near zero."}, "notes": ["Spin–orbit coupling is left out, which can move the gradients at and beside Au and Sn. In our tests it moved some heavy elements' by next to nothing, and Bi's in Bi₂Se₃ by over half."], "values": {"sites": {"Au1": {"isomer_shift_mm_per_s": null, "quadrupole_splitting_mm_per_s": -1.1, "Vzz_1e21_V_per_m2": -10.4, "asymmetry": 0.05, "Vzz_axis": "towards a neighbouring Zn"}, "Au2": {"isomer_shift_mm_per_s": null, "quadrupole_splitting_mm_per_s": -1.33, "Vzz_1e21_V_per_m2": -12.6, "asymmetry": 0.03, "Vzz_axis": "along its bonds to Au and Sn"}}}, "structure": {"cell": {"a": 3.661, "b": 3.573, "c": 8.433, "beta": 92.4}, "sites": [["Au", "2m", 0.0309, 0, 0.68], ["Au", "2n", 0.4504, 0.5, 0.1578], ["Zn", "1a", 0, 0, 0], ["Sn", "1h", 0.5, 0.5, 0.5]], "relaxed_in": "r²SCAN", "starting_structure": "a calculated one from the Alexandria database"}, "ground_state": {"method": "r²SCAN", "program": "dft", "energy_above_hull_meV_per_atom": 75, "magnetic_order": "none"}, "notes_on_the_results": {"notes": ["The parameters are for atoms at rest. Velocities are for the γ ray of 77.3 keV. The splitting has the sign of eQVzz, for the ground level's tabulated quadrupole moment Q of +547 mb (Stone, IAEA, INDC(NDS)-0833, 2021). A site's number counts its element's sites in the structure's order.", "At Au1 the isomer shift comes out as +1.64 mm/s.", "At Au2 the isomer shift comes out as +1.24 mm/s.", "By Löwdin's projections in the DFT code, Au1's d orbitals hold 9.72 electrons, and dxy + dx²−y² − (dxz + dyz)/2 − dz² is 0.00, with z along the axis of Vzz; Au2's d orbitals hold 9.76 electrons, and dxy + dx²−y² − (dxz + dyz)/2 − dz² is +0.03, with z along the axis of Vzz. These counts move charge from anions to cations, so they compare only between sites with like neighbours, and to about 0.03 electron. A positive imbalance makes Vzz more positive, but uneven p orbitals, which aren't counted, often outweigh it.", "The isomer shift is against a source in Pt, from the density at the nucleus by a straight line that is fitted to the measured shifts of 12 sites. It misses those by nearly a fifth of their range, so the shift isn't given as a value."]}, "run_times": {"this_property": ["r²SCAN single point with electric field gradients (6 atoms, 3,520 k-points): 34 s on 16 vCPUs (Intel Xeon).", "r²SCAN single point with electric field gradients on a coarser k-mesh as a check (6 atoms, 1,690 k-points): 67 s on 4 vCPUs (Intel Xeon).", "r²SCAN single point (6 atoms, 840 k-points): 35 s on 4 vCPUs (AMD EPYC).", "Together these used 16 vCPU-minutes."]}}